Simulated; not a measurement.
{"material": "amorphous SiO₂/largely crystalline HfO₂ with an oxide layer of 50% Ce and 50% In", "family": "dipole layers between amorphous silica and largely crystalline hafnia", "design": {"dopant": "Ce", "codopant": "In", "share": 50}, "added_cations_1e14_per_cm2": {"Ce": 3.63, "In": 3.63}, "method": "Learned potentials made this structure. NEP89 quenched the two films, and PET-MAD relaxed them, and then, with every mass set to 25 u, melted the middle of the stack at 5000 K, held it at 3200 K for 4.5 ps, cooled it to 1400 K in 9 ps and then to 100 K, and relaxed it. r²SCAN at 500 eV (PAW, Γ point, dipole correction) then relaxed it for up to 12 steps, towards 0.12 eV/Å. Atoms tagged 0 stayed where the potentials put them, and those tagged 2 moved as one body. The undoped stacks' and crystalline oxides' values were calculated beforehand in the DFT code, with the same PAW files. A threshold shift is the vacuum step of a blank, which is the same stack with a layer of HfO₂, less this stack's.", "check_against_measurements": "This method missed its check: for six elements, differences between mean shifts were 0.32 V off, where 0.25 was allowed and predicting no change gives 0.44. That supports a large change's direction, and not its size. The other quantities are unchecked. No measured shift was compared for Ce. No measured shift was compared for In.", "limits": "There is no silicon channel, gate metal or fixed charge, and the layer was put at the interface by hand. The potentials have no explicit long-range electrostatics. PET-MAD's energies favour large dipoles more than r²SCAN's do, so it probably exaggerates differences between layers. The slab's free faces can set its gap. The melt's height is fixed by an assumed volume for each oxide, which the added thickness mostly repeats.", "note": "This is one small glass. Its step scatters from glass to glass by 0.6 to 1.2 V, depending on the layer, so only the mean of many is a prediction. A state's shares are as the DFT code divides it among the atoms, and another division would give other shares.", "zero_of_the_shifts": "The blank only adds HfO₂ to HfO₂, which should shift nothing, yet its vacuum step lies 0.26 ± 0.05 V from that of the stack with no layer, for an unknown cause. So the zero of these shifts is unsure by about that much, and those from the blank were mostly more negative than the measured ones.", "threshold_shift_of_all_cells_V": {"mean": -0.339, "standard_error": 0.061, "cells": 121, "mean_from_the_stack_with_no_layer": -0.083}, "left_out_of_the_mean_because": "the gap was under 0.2 eV", "r2SCAN": {"vacuum_step_hafnia_less_silica_eV": 0.344, "slab_gap_eV": 0.055, "highest_filled_state_shares": {"Si": 0.0, "O": 0.96, "Hf": 0.04, "In": 0.0, "Ce": 0.0}, "lowest_empty_state_shares": {"Si": 0.0, "O": 0.03, "Hf": 0.0, "In": 0.0, "Ce": 0.97}, "threshold_shift_V": -2.426, "largest_force_left_eV_per_angstrom": 0.067, "dopants": {"Ce": {"effective_coordination_number": 5.01, "oxygen_bond_angstrom": 2.251, "share_of_its_oxygens_on_Si": 0.43, "share_of_its_oxygens_on_Hf": 0.67}, "In": {"effective_coordination_number": 4.25, "oxygen_bond_angstrom": 2.109, "share_of_its_oxygens_on_Si": 0.75, "share_of_its_oxygens_on_Hf": 0.25}}, "Si_O_Si_bridges": 36, "oxygens_on_one_Si": 24, "O_O_bonds": 0}, "structure_from_the_learned_potentials": {"cell_angstrom": [10.5, 10.5, 29.0], "elements": "Si Si Si O O Si O Si O O O O O Si O Si O Si O O O Si O O Si O O O O O Si Si Si O Si Si O Si O O O O Si O Si O O O O O Si Si O O O Si Si O O O Si O O Si O O O O O O O O Hf O O O Hf O O O O O O O O O O O Hf Hf O O O O Hf O Hf Hf Hf Hf Hf O O O O Hf O Hf O Hf Hf O O O O Hf O O Hf O Hf Hf Hf O O Hf Hf O Hf Hf O O O O Hf O O O O O O O O O O O O In In O O O O O O O O Ce In Ce O O Ce In Ce O", "tags": "1000001001111010101000100000111111001100000110100011111111101111011010001222122122122221111112211121212112121222112111222112211122122121112212211111111111111111111111", "positions_angstrom": [[3.589, 6.018, 11.774], [4.351, 6.326, 8.658], [2.448, 8.462, 7.809], [2.838, 4.144, 5.969], [7.627, 9.33, 5.111], [5.653, 1.527, 7.559], [4.927, 1.019, 8.894], [7.677, 0.293, 5.806], [6.146, 0.677, 6.239], [6.877, 2.897, 13.892], [7.235, 8.335, 11.432], [3.823, 6.256, 10.187], [4.631, 3.398, 15.22], [7.079, 5.138, 5.912], [9.638, 8.113, 10.026], [1.261, 4.443, 6.219], [9.822, 3.81, 9.949], [0.442, 7.311, 6.16], [5.202, 9.506, 10.349], [1.574, 8.473, 6.426], [0.241, 3.421, 5.418], [9.214, 2.897, 5.734], [5.503, 0.937, 14.855], [8.537, 1.519, 5.075], [8.112, 7.9, 5.742], [5.745, 7.101, 8.5], [7.882, 7.853, 7.362], [10.353, 6.924, 7.611], [1.855, 3.361, 10.107], [9.978, 1.976, 11.933], [0.25, 7.301, 9.156], [9.07, 2.58, 10.692], [0.163, 8.702, 13.632], [9.126, 4.532, 13.583], [7.291, 6.694, 8.352], [4.309, 4.074, 6.648], [4.88, 5.262, 12.441], [8.478, 7.425, 10.919], [3.362, 9.729, 8.157], [4.557, 2.524, 6.96], [8.149, 4.062, 5.35], [8.451, 0.153, 7.224], [8.473, 1.536, 8.092], [1.472, 8.352, 9.101], [4.058, 10.357, 9.526], [7.405, 5.312, 7.503], [0.691, 5.92, 9.912], [3.285, 7.091, 7.724], [7.002, 2.208, 8.162], [9.685, 7.836, 5.307], [6.317, 9.69, 11.564], [5.932, 2.487, 15.159], [7.813, 6.388, 9.835], [7.732, 3.238, 11.309], [7.218, 4.153, 18.639], [6.534, 2.756, 18.148], [4.911, 10.022, 14.462], [8.973, 1.363, 9.609], [4.887, 2.813, 18.234], [4.376, 4.826, 8.082], [9.684, 3.906, 14.994], [2.152, 5.372, 12.162], [7.268, 0.435, 11.824], [0.764, 4.327, 9.424], [0.984, 4.418, 7.839], [2.966, 0.263, 10.708], [5.237, 9.709, 12.838], [9.368, 2.627, 7.332], [6.904, 6.637, 14.057], [7.318, 6.586, 5.177], [1.026, 5.926, 5.581], [5.529, 4.662, 5.722], [4.035, 8.059, 18.375], [3.792, 6.383, 22.102], [6.28, 1.137, 23.862], [3.792, 9.882, 22.104], [0.772, 2.821, 19.818], [6.322, 6.383, 21.905], [1.075, 6.379, 21.926], [3.295, 6.101, 15.188], [6.279, 4.634, 23.859], [3.48, 1.129, 23.922], [0.794, 1.354, 16.287], [8.719, 8.131, 23.925], [1.034, 4.63, 23.882], [6.28, 8.14, 23.855], [9.049, 2.876, 22.11], [0.949, 9.211, 12.326], [7.777, 8.505, 14.931], [6.358, 6.218, 19.748], [10.38, 8.35, 20.168], [10.12, 4.474, 20.153], [10.315, 1.044, 20.328], [6.321, 9.89, 21.901], [2.331, 6.38, 23.505], [0.76, 4.401, 14.649], [3.74, 4.663, 18.642], [0.316, 5.595, 12.901], [10.167, 1.128, 22.405], [9.409, 8.04, 18.392], [7.572, 9.881, 23.49], [5.473, 8.104, 20.101], [1.076, 9.881, 21.924], [4.979, 0.951, 20.278], [1.965, 1.26, 19.067], [2.331, 2.879, 23.505], [0.601, 7.137, 14.02], [10.164, 4.628, 22.408], [0.017, 6.325, 17.805], [7.572, 6.381, 23.492], [2.331, 9.88, 23.506], [9.049, 9.879, 22.108], [2.917, 9.444, 19.354], [2.468, 3.801, 19.728], [6.324, 2.879, 21.902], [3.859, 0.942, 18.629], [2.857, 8.377, 16.748], [0.542, 9.53, 14.939], [7.572, 2.877, 23.491], [3.479, 8.13, 23.921], [4.91, 4.633, 22.386], [1.834, 10.065, 16.298], [9.208, 4.779, 18.359], [1.076, 2.874, 21.923], [3.795, 2.882, 22.106], [1.035, 9.971, 19.832], [6.466, 10.124, 19.698], [5.171, 9.871, 18.14], [4.91, 8.134, 22.384], [4.912, 1.132, 22.385], [8.081, 9.443, 18.813], [1.035, 8.132, 23.882], [8.718, 4.627, 23.923], [2.76, 6.446, 18.48], [10.165, 8.13, 22.407], [5.015, 4.827, 20.246], [9.071, 8.712, 13.412], [2.474, 4.19, 16.983], [1.036, 1.132, 23.882], [8.722, 1.127, 23.924], [9.921, 2.8, 18.174], [9.049, 6.38, 22.113], [3.478, 4.632, 23.92], [0.338, 9.652, 17.815], [3.297, 9.868, 14.425], [8.676, 7.951, 16.469], [5.647, 8.756, 15.175], [8.301, 1.282, 13.422], [1.634, 1.943, 11.531], [6.848, 2.548, 16.518], [3.709, 7.484, 12.528], [9.395, 2.326, 14.919], [9.116, 6.396, 11.985], [3.313, 0.938, 16.631], [5.272, 6.39, 18.087], [8.24, 6.498, 19.112], [2.359, 1.97, 13.391], [9.296, 1.076, 16.967], [2.96, 9.407, 12.372], [1.716, 6.274, 16.445], [8.101, 0.024, 15.156], [7.199, 1.414, 18.758], [7.106, 4.829, 12.623], [4.883, 6.839, 14.283], [2.543, 2.766, 15.341], [9.14, 4.594, 16.304]]}, "structure_after_r2SCAN": {"cell_angstrom": [10.5, 10.5, 29.0], "elements": "Si Si Si O O Si O Si O O O O O Si O Si O Si O O O Si O O Si O O O O O Si Si Si O Si Si O Si O O O O Si O Si O O O O O Si Si O O O Si Si O O O Si O O Si O O O O O O O O Hf O O O Hf O O O O O O O O O O O Hf Hf O O O O Hf O Hf Hf Hf Hf Hf O O O O Hf O Hf O Hf Hf O O O O Hf O O Hf O Hf Hf Hf O O Hf Hf O Hf Hf O O O O Hf O O O O O O O O O O O O In In O O O O O O O O Ce In Ce O O Ce In Ce O", "tags": "1000001001111010101000100000111111001100000110100011111111101111011010001222122122122221111112211121212112121222112111222112211122122121112212211111111111111111111111", "positions_angstrom": [[3.685, 5.899, 11.757], [4.351, 6.326, 8.658], [2.448, 8.462, 7.809], [2.838, 4.144, 5.969], [7.627, 9.33, 5.111], [5.653, 1.527, 7.559], [4.946, 1.004, 8.891], [7.677, 0.293, 5.806], [6.146, 0.677, 6.239], [7.036, 2.672, 13.821], [7.246, 8.16, 11.467], [3.837, 6.256, 10.18], [4.81, 3.212, 15.149], [7.079, 5.138, 5.912], [9.663, 8.03, 10.07], [1.261, 4.443, 6.219], [9.958, 3.762, 10.042], [0.442, 7.311, 6.16], [5.308, 9.44, 10.267], [1.574, 8.473, 6.426], [0.241, 3.421, 5.418], [9.214, 2.897, 5.734], [5.653, 0.737, 14.82], [8.537, 1.519, 5.075], [8.112, 7.9, 5.742], [5.745, 7.101, 8.5], [7.882, 7.853, 7.362], [10.353, 6.924, 7.611], [1.978, 3.295, 10.022], [10.113, 1.824, 11.879], [0.279, 7.267, 9.166], [9.19, 2.486, 10.694], [0.3, 8.448, 13.522], [9.24, 4.282, 13.492], [7.291, 6.694, 8.352], [4.309, 4.074, 6.648], [4.993, 5.1, 12.323], [8.522, 7.291, 10.948], [3.362, 9.729, 8.157], [4.557, 2.524, 6.96], [8.149, 4.062, 5.35], [8.451, 0.153, 7.224], [8.473, 1.536, 8.092], [1.474, 8.344, 9.095], [4.125, 10.301, 9.512], [7.405, 5.312, 7.503], [0.771, 5.888, 9.907], [3.285, 7.091, 7.724], [7.002, 2.208, 8.162], [9.685, 7.836, 5.307], [6.398, 9.562, 11.513], [6.097, 2.282, 15.097], [7.849, 6.332, 9.799], [7.815, 3.101, 11.252], [7.376, 3.91, 18.552], [6.7, 2.511, 18.056], [5.042, 9.844, 14.401], [9.056, 1.325, 9.563], [5.054, 2.55, 18.109], [4.376, 4.826, 8.082], [9.833, 3.654, 14.892], [2.265, 5.194, 12.108], [7.405, 0.263, 11.768], [0.861, 4.292, 9.428], [0.984, 4.418, 7.839], [3.053, 0.174, 10.701], [5.302, 9.614, 12.758], [9.368, 2.627, 7.332], [7.006, 6.391, 14.024], [7.318, 6.586, 5.177], [1.026, 5.926, 5.581], [5.529, 4.662, 5.722], [4.232, 7.801, 18.204], [3.963, 6.098, 21.952], [6.45, 0.851, 23.711], [3.963, 9.597, 21.953], [0.935, 2.545, 19.695], [6.492, 6.098, 21.754], [1.245, 6.094, 21.775], [3.408, 5.747, 15.06], [6.449, 4.349, 23.708], [3.651, 0.844, 23.772], [0.94, 1.095, 16.215], [8.89, 7.846, 23.774], [1.205, 4.344, 23.731], [6.45, 7.854, 23.704], [9.22, 2.591, 21.96], [1.094, 8.854, 12.186], [7.937, 8.279, 14.826], [6.516, 5.945, 19.607], [10.541, 8.084, 20.02], [10.28, 4.199, 20.006], [10.469, 0.754, 20.152], [6.492, 9.605, 21.75], [2.502, 6.095, 23.354], [0.896, 4.146, 14.513], [3.892, 4.398, 18.513], [0.4, 5.365, 12.796], [10.337, 0.842, 22.254], [9.576, 7.792, 18.276], [7.743, 9.596, 23.339], [5.64, 7.84, 19.939], [1.247, 9.596, 21.774], [5.181, 0.668, 20.123], [2.142, 0.99, 18.962], [2.502, 2.593, 23.354], [0.661, 6.875, 13.95], [10.334, 4.342, 22.257], [0.188, 6.074, 17.721], [7.743, 6.095, 23.341], [2.502, 9.595, 23.355], [9.219, 9.594, 21.958], [3.092, 9.19, 19.153], [2.626, 3.533, 19.584], [6.494, 2.594, 21.752], [4.036, 0.662, 18.509], [3.019, 8.098, 16.577], [0.732, 9.31, 14.786], [7.742, 2.592, 23.34], [3.65, 7.845, 23.771], [5.081, 4.347, 22.235], [1.999, 9.825, 16.192], [9.36, 4.538, 18.252], [1.247, 2.589, 21.772], [3.965, 2.596, 21.956], [1.217, 9.7, 19.709], [6.648, 9.836, 19.568], [5.366, 9.611, 17.981], [5.08, 7.849, 22.233], [5.082, 0.847, 22.234], [8.276, 9.252, 18.601], [1.206, 7.846, 23.732], [8.889, 4.342, 23.772], [2.949, 6.192, 18.325], [10.336, 7.845, 22.256], [5.163, 4.566, 20.081], [9.207, 8.512, 13.286], [2.565, 3.92, 16.876], [1.206, 0.847, 23.731], [8.892, 0.842, 23.773], [10.065, 2.546, 18.03], [9.22, 6.094, 21.962], [3.649, 4.346, 23.769], [0.515, 9.363, 17.677], [3.431, 9.69, 14.393], [8.921, 7.721, 16.294], [5.792, 8.555, 15.061], [8.465, 1.052, 13.378], [1.779, 1.877, 11.455], [7.042, 2.336, 16.429], [3.814, 7.331, 12.561], [9.572, 2.07, 14.851], [9.148, 6.186, 11.943], [3.463, 0.714, 16.524], [5.471, 6.15, 17.912], [8.39, 6.267, 18.953], [2.516, 1.711, 13.289], [9.448, 0.788, 16.945], [3.051, 9.282, 12.355], [1.835, 6.041, 16.34], [8.242, -0.224, 15.087], [7.38, 1.166, 18.639], [7.185, 4.63, 12.622], [4.978, 6.652, 14.29], [2.704, 2.542, 15.262], [9.308, 4.376, 16.193]]}, "run_times": ["melt and quench of 2 cells with the learned potential PET-MAD, 64 runs (166 atoms): 2,064 to 6,425 s each on 4 vCPUs (AMD EPYC, Intel Xeon).", "r²SCAN relaxation, 127 runs (166 atoms): 439 to 4,465 s each on 16 vCPUs (AMD EPYC, Intel Xeon).", "HSE06 single point, 4 runs (166 atoms): 802 to 1,595 s each on 16 vCPUs (AMD EPYC, Intel Xeon).", "r²SCAN relaxation, with no result as it passed its time limit: 21,604 s on 16 vCPUs (AMD EPYC)."]}